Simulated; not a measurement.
{"material": "amorphous SiO₂/largely crystalline HfO₂ with an oxide layer of 50% Bi and 50% La", "family": "dipole layers between amorphous silica and largely crystalline hafnia", "design": {"dopant": "La", "codopant": "Bi", "share": 50}, "added_cations_1e14_per_cm2": {"Bi": 3.63, "La": 3.63}, "method": "Learned potentials made this structure. NEP89 quenched the two films, and PET-MAD relaxed them, and then, with every mass set to 25 u, melted the middle of the stack at 5000 K, held it at 3200 K for 4.5 ps, cooled it to 1400 K in 9 ps and then to 100 K, and relaxed it. r²SCAN at 500 eV (PAW, Γ point, dipole correction) then relaxed it for up to 12 steps, towards 0.12 eV/Å. Atoms tagged 0 stayed where the potentials put them, and those tagged 2 moved as one body. The undoped stacks' and crystalline oxides' values were calculated beforehand in the DFT code, with the same PAW files. A threshold shift is the vacuum step of a blank, which is the same stack with a layer of HfO₂, less this stack's.", "check_against_measurements": "This method missed its check: for six elements, differences between mean shifts were 0.32 V off, where 0.25 was allowed and predicting no change gives 0.44. That supports a large change's direction, and not its size. The other quantities are unchecked. No measured shift was compared for Bi.", "limits": "There is no silicon channel, gate metal or fixed charge, and the layer was put at the interface by hand. The potentials have no explicit long-range electrostatics. PET-MAD's energies favour large dipoles more than r²SCAN's do, so it probably exaggerates differences between layers. The slab's free faces can set its gap. The melt's height is fixed by an assumed volume for each oxide, which the added thickness mostly repeats.", "note": "This is one small glass. Its step scatters from glass to glass by 0.6 to 1.2 V, depending on the layer, so only the mean of many is a prediction. A state's shares are as the DFT code divides it among the atoms, and another division would give other shares.", "zero_of_the_shifts": "The blank only adds HfO₂ to HfO₂, which should shift nothing, yet its vacuum step lies 0.26 ± 0.05 V from that of the stack with no layer, for an unknown cause. So the zero of these shifts is unsure by about that much, and those from the blank were mostly more negative than the measured ones.", "threshold_shift_of_all_cells_V": {"mean": -0.727, "standard_error": 0.077, "cells": 128, "mean_from_the_stack_with_no_layer": -0.463}, "r2SCAN": {"vacuum_step_hafnia_less_silica_eV": -1.646, "slab_gap_eV": 3.823, "highest_filled_state_shares": {"Si": 0.02, "O": 0.87, "Hf": 0.01, "Bi": 0.08, "La": 0.02}, "lowest_empty_state_shares": {"Si": 0.02, "O": 0.46, "Hf": 0.12, "Bi": 0.38, "La": 0.03}, "threshold_shift_V": -0.496, "largest_force_left_eV_per_angstrom": 0.188, "dopants": {"Bi": {"effective_coordination_number": 3.65, "oxygen_bond_angstrom": 2.207, "share_of_its_oxygens_on_Si": 0.47, "share_of_its_oxygens_on_Hf": 0.4}, "La": {"effective_coordination_number": 5.49, "oxygen_bond_angstrom": 2.405, "share_of_its_oxygens_on_Si": 0.6, "share_of_its_oxygens_on_Hf": 0.5}}, "Si_O_Si_bridges": 39, "oxygens_on_one_Si": 18, "O_O_bonds": 0}, "structure_from_the_learned_potentials": {"cell_angstrom": [10.5, 10.5, 30.0], "elements": "Si Si O O O Si O Si Si O O Si O O Si O O O O O O Si O O Si Si Si Si O O O Si O O O O Si O Si O O O O O Si O O O Si O O Si O Si O O Si O O O Si O Si O O O O O Si O Si O Hf O Hf O O O O O O O O O Hf Hf Hf Hf O O O O O O O Hf Hf Hf O O O O O Hf Hf O O O O Hf O Hf O O O Hf O Hf Hf O Hf O O Hf O O O O Hf Hf Hf O Hf O O O O O Hf O Hf O O O O Bi Bi La O La La O Bi O O La O O O O O Bi O O", "tags": "11010011101110000100101101000010011000100000001101111100010111110011101111111111112121212122211211222122222122221212212212121221212111212111122211111111111111111111", "positions_angstrom": [[9.52, 6.63, 12.239], [5.759, 7.564, 9.733], [6.332, 1.3, 5.409], [2.529, 5.966, 15.688], [5.314, 8.679, 8.616], [4.929, 1.329, 6.263], [8.916, 8.312, 16.973], [7.823, 4.166, 10.814], [9.011, 1.302, 11.82], [9.841, 3.925, 7.136], [6.32, 4.332, 11.314], [2.332, 9.458, 16.262], [0.857, 3.624, 11.696], [1.359, 10.039, 5.656], [8.41, 9.022, 7.603], [3.289, 8.158, 5.836], [5.456, 6.79, 6.632], [9.492, 7.011, 13.798], [3.045, 9.826, 7.848], [9.927, 9.384, 7.174], [4.512, 6.671, 10.232], [8.284, 3.799, 7.598], [2.462, 1.754, 10.786], [3.08, 10.302, 12.621], [10.483, 0.13, 6.301], [2.846, 4.727, 14.635], [7.74, 1.018, 6.183], [6.879, 6.454, 7.327], [4.402, 2.863, 6.343], [0.426, 1.409, 7.171], [10.399, 1.232, 10.987], [3.821, 6.833, 6.615], [3.861, 0.31, 5.572], [4.743, 0.36, 18.402], [8.686, 5.363, 11.563], [8.003, 7.577, 6.998], [0.567, 2.962, 7.562], [3.082, 6.84, 8.093], [0.984, 2.383, 10.63], [7.867, 2.301, 7.17], [8.279, 9.181, 9.195], [9.19, 0.723, 5.43], [6.716, 6.516, 8.946], [3.444, 5.372, 5.988], [4.472, 10.071, 8.622], [1.948, 3.514, 6.988], [7.574, 9.093, 14.886], [4.198, 10.429, 10.159], [2.856, 9.693, 6.218], [2.504, 5.114, 13.072], [7.055, 6.562, 15.976], [3.485, 5.806, 9.305], [6.539, 8.33, 10.939], [7.468, 8.156, 16.222], [8.104, 3.951, 9.189], [0.556, 2.949, 9.18], [3.469, 4.04, 6.938], [8.111, 10.464, 11.482], [7.447, 10.14, 6.965], [2.473, 8.856, 17.82], [2.027, 9.205, 19.35], [9.357, 1.24, 13.395], [1.588, 5.095, 11.742], [0.551, 6.303, 11.792], [3.98, 4.497, 8.443], [5.157, 0.792, 7.796], [2.392, 5.267, 10.347], [4.456, 4.554, 14.715], [3.623, 0.793, 11.424], [7.414, 4.981, 6.902], [8.036, 8.998, 10.772], [9.109, 8.009, 11.427], [7.618, 6.415, 20.477], [7.745, 10.408, 18.656], [7.607, 1.134, 20.507], [5.857, 4.154, 17.154], [9.301, 0.02, 20.642], [7.803, 5.061, 18.673], [4.855, 1.55, 12.128], [2.361, 2.514, 20.956], [5.85, 5.345, 20.51], [9.401, 2.537, 20.864], [2.355, 9.55, 24.582], [5.782, 7.852, 20.955], [2.353, 2.866, 23.057], [2.319, 3.909, 19.44], [5.852, 8.115, 23.063], [9.267, 8.95, 19.124], [4.103, 6.712, 22.577], [5.903, 0.01, 20.636], [9.354, 9.546, 24.587], [7.602, 9.234, 22.77], [2.352, 1.49, 24.529], [9.373, 7.818, 20.916], [1.989, 3.436, 15.113], [4.105, 0.201, 24.154], [7.742, 4.66, 16.396], [9.402, 3.71, 19.159], [2.353, 6.741, 24.532], [0.603, 9.234, 22.767], [0.606, 6.713, 22.576], [0.599, 9.988, 19.13], [0.603, 3.984, 22.764], [5.853, 2.867, 23.057], [7.604, 0.2, 24.155], [2.351, 4.299, 24.584], [7.601, 6.714, 22.576], [9.666, 4.983, 15.918], [4.102, 1.463, 22.573], [7.604, 5.45, 24.156], [0.606, 1.462, 22.571], [9.353, 2.866, 23.057], [9.336, 5.242, 20.662], [5.854, 4.295, 24.586], [5.804, 2.596, 20.936], [4.103, 5.45, 24.158], [7.604, 1.462, 22.572], [5.88, 9.139, 19.025], [0.604, 5.45, 24.155], [9.354, 6.737, 24.53], [0.592, 1.136, 20.465], [4.104, 3.984, 22.769], [2.232, 7.974, 20.473], [9.353, 8.116, 23.061], [2.622, 10.489, 20.222], [4.106, 9.236, 22.766], [9.353, 1.486, 24.526], [4.042, 2.764, 19.028], [2.354, 8.117, 23.06], [4.261, 1.248, 20.374], [0.604, 0.201, 24.153], [6.155, 8.706, 17.008], [4.141, 6.557, 20.389], [5.108, 1.093, 14.999], [5.853, 9.544, 24.591], [7.614, 3.361, 14.925], [9.354, 4.297, 24.584], [0.71, 2.465, 18.995], [5.86, 3.877, 19.131], [2.28, 0.571, 16.303], [0.498, 6.402, 20.407], [5.854, 1.484, 24.524], [7.604, 3.984, 22.767], [5.85, 6.736, 24.532], [9.478, 0.592, 15.972], [9.625, 9.537, 14.358], [4.77, 9.852, 13.852], [0.374, 6.72, 16.486], [3.655, 8.894, 15.479], [5.863, 3.25, 13.257], [4.604, 6.484, 16.706], [0.984, 8.854, 15.62], [7.682, 1.212, 16.82], [4.494, 7.704, 18.794], [0.191, 7.5, 18.762], [10.24, 2.781, 15.079], [8.247, 2.702, 11.526], [3.869, 5.214, 18.776], [7.456, 2.539, 19.09], [8.983, 2.957, 17.225], [7.528, 7.85, 19.134], [3.978, 1.735, 16.675], [0.633, 4.952, 18.814], [2.314, 5.386, 20.794]]}, "structure_after_r2SCAN": {"cell_angstrom": [10.5, 10.5, 30.0], "elements": "Si Si O O O Si O Si Si O O Si O O Si O O O O O O Si O O Si Si Si Si O O O Si O O O O Si O Si O O O O O Si O O O Si O O Si O Si O O Si O O O Si O Si O O O O O Si O Si O Hf O Hf O O O O O O O O O Hf Hf Hf Hf O O O O O O O Hf Hf Hf O O O O O Hf Hf O O O O Hf O Hf O O O Hf O Hf Hf O Hf O O Hf O O O O Hf Hf Hf O Hf O O O O O Hf O Hf O O O O Bi Bi La O La La O Bi O O La O O O O O Bi O O", "tags": "11010011101110000100101101000010011000100000001101111100010111110011101111111111112121212122211211222122222122221212212212121221212111212111122211111111111111111111", "positions_angstrom": [[9.37, 6.478, 12.123], [5.7, 7.527, 9.708], [6.332, 1.3, 5.409], [2.163, 5.452, 15.606], [5.314, 8.679, 8.616], [4.929, 1.329, 6.263], [8.564, 7.912, 16.581], [7.63, 4.102, 10.737], [8.79, 1.268, 11.742], [9.841, 3.925, 7.136], [6.094, 4.327, 11.047], [1.976, 9.014, 15.886], [0.748, 3.417, 11.628], [1.359, 10.039, 5.656], [8.41, 9.022, 7.603], [3.289, 8.158, 5.836], [5.456, 6.79, 6.632], [9.421, 6.81, 13.699], [3.045, 9.826, 7.848], [9.927, 9.384, 7.174], [4.452, 6.653, 10.234], [8.284, 3.799, 7.598], [2.073, 1.278, 10.683], [3.037, 9.987, 12.478], [10.483, 0.13, 6.301], [2.635, 4.395, 14.44], [7.74, 1.018, 6.183], [6.879, 6.454, 7.327], [4.402, 2.863, 6.343], [0.426, 1.409, 7.171], [9.994, 1.196, 10.681], [3.821, 6.833, 6.615], [3.861, 0.31, 5.572], [4.326, -0.169, 17.989], [8.448, 5.252, 11.581], [8.003, 7.577, 6.998], [0.567, 2.962, 7.562], [3.082, 6.84, 8.093], [0.766, 2.184, 10.553], [7.867, 2.301, 7.17], [8.279, 9.181, 9.195], [9.19, 0.723, 5.43], [6.716, 6.516, 8.946], [3.444, 5.372, 5.988], [4.472, 10.071, 8.622], [1.948, 3.514, 6.988], [7.267, 8.628, 14.462], [4.24, 10.432, 10.159], [2.856, 9.693, 6.218], [2.198, 4.994, 12.989], [6.86, 6.072, 15.533], [3.438, 5.779, 9.299], [6.457, 8.274, 10.932], [7.154, 7.686, 15.795], [8.104, 3.951, 9.189], [0.556, 2.949, 9.18], [3.469, 4.04, 6.938], [7.916, 10.378, 11.534], [7.447, 10.14, 6.965], [2.058, 8.4, 17.421], [1.608, 8.701, 18.95], [9.399, 1.231, 13.218], [1.403, 4.919, 11.596], [0.339, 6.116, 11.55], [3.98, 4.497, 8.443], [5.157, 0.792, 7.796], [2.329, 5.184, 10.296], [4.252, 4.49, 14.436], [3.394, 0.631, 11.372], [7.414, 4.981, 6.902], [7.934, 8.95, 10.748], [8.983, 7.925, 11.419], [7.252, 5.912, 20.041], [7.282, 9.889, 18.302], [7.183, 0.622, 20.05], [5.533, 3.786, 16.798], [8.897, -0.475, 20.223], [7.546, 4.626, 18.226], [4.284, 1.765, 12.05], [1.958, 2.013, 20.52], [5.493, 4.844, 20.077], [9.002, 2.009, 20.454], [1.942, 9.015, 24.147], [5.406, 7.336, 20.534], [1.939, 2.331, 22.622], [1.931, 3.418, 19.029], [5.439, 7.58, 22.627], [8.841, 8.474, 18.704], [3.69, 6.176, 22.141], [5.468, -0.504, 20.242], [8.941, 9.011, 24.152], [7.189, 8.698, 22.334], [1.939, 0.955, 24.094], [8.958, 7.31, 20.486], [2.058, 2.929, 14.821], [3.692, -0.334, 23.719], [7.49, 4.183, 16.089], [9.03, 3.222, 18.808], [1.94, 6.205, 24.097], [0.19, 8.698, 22.331], [0.193, 6.178, 22.14], [0.186, 9.488, 18.718], [0.19, 3.448, 22.329], [5.44, 2.332, 22.622], [7.191, -0.336, 23.72], [1.937, 3.763, 24.148], [7.188, 6.178, 22.141], [9.394, 4.435, 15.407], [3.689, 0.927, 22.138], [7.19, 4.915, 23.72], [0.192, 0.926, 22.136], [8.94, 2.331, 22.621], [8.958, 4.729, 20.301], [5.441, 3.76, 24.151], [5.361, 2.077, 20.5], [3.689, 4.915, 23.722], [7.191, 0.927, 22.137], [5.502, 8.656, 18.616], [0.191, 4.914, 23.719], [8.94, 6.202, 24.094], [0.183, 0.624, 20.036], [3.69, 3.449, 22.333], [1.811, 7.471, 20.067], [8.94, 7.581, 22.626], [2.194, 9.981, 19.831], [3.693, 8.701, 22.33], [8.94, 0.951, 24.09], [3.626, 2.233, 18.554], [1.941, 7.581, 22.624], [3.844, 0.718, 19.929], [0.191, -0.334, 23.718], [5.793, 8.15, 16.564], [3.761, 6.055, 19.978], [4.993, 0.334, 14.749], [5.439, 9.009, 24.156], [7.128, 2.702, 14.793], [8.941, 3.761, 24.149], [0.321, 1.954, 18.556], [5.402, 3.373, 18.726], [1.957, 0.137, 15.87], [0.103, 5.904, 19.975], [5.441, 0.949, 24.089], [7.191, 3.449, 22.332], [5.437, 6.2, 24.096], [9.119, 0.138, 15.677], [9.341, 9.189, 14.03], [4.574, 9.127, 13.631], [-0.024, 6.306, 16.042], [3.273, 8.356, 15.15], [5.612, 3.212, 12.959], [4.351, 6.037, 16.378], [0.612, 8.48, 15.222], [7.274, 0.88, 16.277], [4.068, 7.247, 18.422], [-0.21, 7.012, 18.347], [10.296, 2.24, 15.083], [7.907, 2.62, 11.502], [3.527, 4.69, 18.424], [7.048, 2.088, 18.684], [8.667, 2.521, 16.893], [7.127, 7.324, 18.688], [3.732, 1.214, 16.212], [0.241, 4.447, 18.414], [1.918, 4.886, 20.378]]}, "run_times": ["melt and quench of 2 cells with the learned potential PET-MAD, 64 runs (164 atoms): 2,328 to 7,603 s each on 4 vCPUs (AMD EPYC, Intel Xeon).", "r²SCAN relaxation, 128 runs (164 atoms): 131 to 1,027 s each on 16 vCPUs (AMD EPYC, Intel Xeon).", "HSE06 single point, 4 runs (164 atoms): 417 to 1,067 s each on 16 vCPUs (AMD EPYC, Intel Xeon)."]}